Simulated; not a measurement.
{"formula": "MnPd3Pt3", "space_group": "R-3", "property": "magnetic moments under pressure", "method": {"name": "r²SCAN, from cells of slightly less and more volume with the shape and atoms relaxed, at 0 K", "program": "dft", "known_error": "In our tests of r²SCAN on three strongly magnetic metals, the net moment's fall with pressure was within 12% of the measured one in two of them, but three times too small in YFe₂, and in 29 crystals whose d ln m/d ln V was 1 or more, another meta-GGA found no magnetic order in half, and typically differed by a factor of two in the rest."}, "notes": ["The values leave out spin–orbit coupling.", "The remaining notes are on the crystal's structure and ground state.", "r²SCAN can give a metal moments that are too large, or that the real one lacks, and can choose the wrong order."], "values": {"log_moment_slope_with_log_volume": 0.36, "hydrostatic_bulk_modulus_GPa": 204}, "structure": {"cell": {"a": 7.326, "c": 13.553}, "sites": [["Mn", "6c", 0, 0, 0.2478], ["Pd", "18f", 0.0487, 0.2388, 0.4167], ["Pt", "18f", 0.0508, 0.2413, 0.9169]], "relaxed_in": "r²SCAN", "starting_structure": "a calculated one from the Alexandria database"}, "ground_state": {"method": "r²SCAN", "program": "dft", "energy_above_hull_meV_per_atom": 35, "magnetic_order": "antiferromagnetic"}, "notes_on_the_results": {"notes": ["With 2% less and more volume (steps of 0.02 in ln V), and the shape and atoms relaxed, in the same magnetic order, the pressure changes by +4.30 and −3.86 GPa, which is a bulk modulus of 204 GPa. Each 1% of volume changes a by 0.34% and c by 0.33%.", "The integral of the spin density's size, which is 0.69 μB per atom, changes by −0.73% when squeezed and by +0.69% when stretched, so d ln m/d ln V is 0.36."]}, "run_times": {"this_property": ["r²SCAN relaxation in a fixed cell, 11 runs (28 atoms, 224 k-points, spin-polarised): from 65 s (1 step) to 3.9 min (2 steps) on 16 vCPUs, summing to 21 min."]}}